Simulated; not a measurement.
{"formula": "K2Cd2Te2S", "space_group": "C2/m", "property": "refractive index and optical absorption", "method": {"name": "r²SCAN+rVV10 by independent particles, moved to HSE06's gap, without excitons, local fields, phonons or spin–orbit coupling", "program": "dft", "known_error": "In our tests on 54 crystals with direct gaps over 1.2 eV, it missed the refractive index measured below the gap by 3% on average, while Abbe numbers were about a quarter too high, and absorption near the edge was often only half the measured."}, "notes": ["If p, d or f levels of Te form a band edge, spin–orbit coupling mixes them, which can shrink the spread between polarisations.", "The onsets share the error of HSE06's gap. In our tests on 150 semiconductors to which it gave 1 to 4 eV, HSE06 missed the measured gap by 0.3 eV on average, and was up to about 1 eV too narrow in ionic ones.", "The remaining notes are on the crystal's structure and ground state.", "The gap in r²SCAN+rVV10 is typically 20 to 30% too narrow, by our tests.", "With spin–orbit coupling a gap in r²SCAN+rVV10 is usually too narrow, so it needn't be nearer the real one than the gap without."], "caution": "Some of these results are doubtful; see the notes after them.", "values": {"refractive_index_at_long_wavelengths": 2.35, "electronic_permittivity": 5.51, "refractive_index_at_589_nm": 2.58, "refractive_index_at_589_nm_by_polarisation": {"at 5° from c": 2.5, "nearly perpendicular to the bc plane": 2.58, "along b": 2.67}, "birefringence_at_long_wavelengths": 0.097, "birefringence_at_589_nm": 0.169, "abbe_number": null, "onset_of_direct_absorption_at_1_per_μm_eV": 2.5, "onset_above_band_gap_eV": 0.06, "onset_of_direct_absorption_at_10_per_μm_eV": 2.92, "direct_absorption_at_589_nm_per_μm": 0, "efficiency_of_an_ideal_solar_cell_0.5_μm_thick_by_direct_absorption_percent": 12.2}, "structure": {"cell": {"a": 14.472, "b": 4.523, "c": 8.132, "beta": 121.36}, "sites": [["K", "4i", 0.4449, 0, 0.6963], ["Cd", "4i", 0.1903, 0, 0.0796], ["Te", "4i", 0.1827, 0, 0.7112], ["S", "2a", 0, 0, 0]], "relaxed_in": "r²SCAN+rVV10", "starting_structure": "a calculated one from the Alexandria database"}, "ground_state": {"method": "r²SCAN+rVV10", "program": "dft", "energy_above_hull_meV_per_atom": 4, "magnetic_order": "none"}, "notes_on_the_results": {"notes": ["Every transition is moved up by 0.38 eV, which makes the least direct gap 2.44 eV, as in HSE06. That is also its band gap.", "The transition across r²SCAN+rVV10's least direct gap, at Γ, is allowed: its Kane energy 2|p|²/m is 2.92 eV, as a mean over polarisations. Another strong transition lies only 0.10 eV higher, and isn't counted.", "Some polarisation reaches 1 per μm at 2.46 eV, and at 2.60 eV all of them do, a spread of 0.14 eV. The first polarisation lies along b and the last nearly perpendicular to the ab plane, 90° apart.", "Up to 9 eV, the mean ε₂, smoothed by 0.1 eV, has peaks of 6.2 at 3.8 eV and 9.1 at 5.4 eV.", "The mean index rises by 0.3081 from 656 to 486 nm, for an Abbe number of 5.1, which doesn't count, since the crystal absorbs at or near those wavelengths.", "Sunlight (AM1.5G) offers 7.0 mA/cm² above the band gap of 2.44 eV, of which a film 500 nm thick on a mirror, with no reflection at its front, absorbs 6.2. With only the radiative loss of a perfect absorber with that gap, a film's efficiency would be 12.2%.", "Spin–orbit coupling, which is left out, narrows the least direct gap by 0.21 eV, and may move the onsets by as much."]}, "run_times": {"this_property": ["HSE06 single point with band energies (7 atoms, 45 k-points, bands at 10 k-points): 24 s on 16 vCPUs (Intel Xeon).", "r²SCAN+rVV10 single point with independent-particle optics (7 atoms, 72 k-points, 36-point k-mesh for the optics, 88 bands, k·p interpolation between the k-points): 69 s on 4 vCPUs (Intel Xeon).", "r²SCAN+rVV10 single point with independent-particle optics (7 atoms, 72 k-points, 1 k-point for the optics, 15 empty bands): 36 s on 4 vCPUs (Intel Xeon).", "Together these used 13 vCPU-minutes."]}}